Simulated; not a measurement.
{"formula": "SrMg2Si", "space_group": "P4/nmm", "property": "optical response and colour of a metal", "method": {"name": "r²SCAN", "program": "dft", "known_error": "In our tests on 21 metals, its reflectance near 633 nm missed the measured one by 4 percentage points in the median, but by 19 to 28 in copper, TiN and AuAl₂, and in an earlier test by 38 in VN."}, "notes": ["The spectrum is that of independent particles, without local fields or spin–orbit coupling. The free electrons' damping isn't calculated, but taken as 0.1 eV. The transitions between bands are smeared by 0.1 eV, and their lifetimes, which would smooth peaks and dips, are left out.", "A reflectance is a flat surface's at normal incidence, and the colour is that of its mirror reflection in daylight. They and ε are means over polarisations. The film is free-standing and has that mean ε, and the sunlight is AM1.5G. The sphere is far smaller than the wavelength, and a value for a range is a mean over photon energy.", "The lowest plasmon is taken as the first energy at which ε₁ rises through zero with an ε₂ under 2, or under 5 if that zero is sharp. The strongest peak of energy loss can lie far higher. Over 8 eV ε₁ often grazes zero, so the plasmon can be many eV wide, and another zero could have counted. Its energy hasn't been tested against measurement."], "values": {"unscreened_plasma_energy_of_free_electrons_eV": 2.97, "least_unscreened_plasma_energy_over_polarisations_eV": 0.83, "polarisation_of_plasmon_and_onset": "across c", "lowest_plasmon_eV": 11.84, "interband_onset_eV": 0.35, "reflectance_percent": {"450 nm": 57, "550 nm": 55, "633 nm": 47, "650 nm": 46}, "permittivity_at_633_nm": {"ε1": 13, "ε2": 25}, "interband_ε2": {"0.5 eV": 7.9, "0.75 eV": 15, "1 eV": 13, "1.25 eV": 15, "1.5 eV": 13, "2 eV": 26, "3 eV": 10, "5 eV": 4.6}, "colour_CIELAB": {"L*": 78, "a*": -6, "b*": -3, "C*": 7}, "sunlight_absorbed_by_an_opaque_piece_percent": 49, "daylight_through_a_10_nm_film_percent": 16, "width_of_hyperbolic_range_eV": 0.18, "absorption_of_a_small_sphere_in_water_um2_per_um3": {"400 to 700 nm": 13, "700 to 1350 nm": 6.8}, "mean_interband_ε2_from_800_to_2500_nm": 14}, "structure": {"origin_choice": 2, "cell": {"a": 4.447, "c": 10.523}, "sites": [["Sr", "2c", 0.25, 0.25, 0.2513], ["Mg", "2a", 0.75, 0.25, 0], ["Mg", "2c", 0.25, 0.25, 0.5741], ["Si", "2c", 0.25, 0.25, 0.8437]], "relaxed_in": "r²SCAN", "starting_structure": "a calculated one from the Alexandria database"}, "ground_state": {"method": "r²SCAN", "program": "dft", "energy_above_hull_meV_per_atom": 72, "magnetic_order": "none"}, "notes_on_the_results": {"notes": ["The free electrons' plasma energy is 2.97 eV (3.6 across c and 0.8 along c). The plasmon is given for light polarised across c, where the crystal conducts best. That polarisation's ε₁ first rises through zero at 1.13 eV, but with an ε₂ of 14 that is too damped to count as a plasmon. The lowest zero that is sharp, or has little loss, is the plasmon at 11.84 eV.", "Up to 8 eV, the mean ε₂ of the transitions between bands has a local peak of 30 at 2.2 eV. For light polarised across c, the ε₂ of the transitions between bands first reaches 1 at 0.35 eV. A clear window, in which it stays under 1 just above the plasmon, is looked for only where the plasmon lies under 5 eV.", "At 633 nm, by axis, ε is 7.2 + 12i across c and 25 + 51i along c. Depending on the polarisation, it reflects 39% across c and 64% along c, a contrast of 25 points.", "Between 0.5 and 5 eV, a small sphere of it in water absorbs with its most prominent peak at 1.54 eV, where its cross-section for each volume is 9.2 μm² per μm³ and ε is 1.9 + 9.8i for the polarisation that absorbs most. By 5 eV that cross-section has risen further, to 111. The sphere's plasmon needs ε₁ near −3.5 and a small ε₂.", "From 0.3 eV, the lowest energy that is looked at, to 0.48 eV the crystal is hyperbolic: ε₁ is negative for one polarisation and positive for another, and in both larger in size than ε₂. The loss matters least at 0.32 eV, where ε is −87 + 36i across c and 20 + 2.4i along c. Its upper end is set by the negative ε₁, and just beyond it ε is −19 + 20i across c."]}, "run_times": {"this_property": ["r²SCAN single point with independent-particle optics (8 atoms, 294 k-points, 147-point k-mesh for the optics, 104 bands, k·p interpolation between the k-points): 42 s on 4 vCPUs (AMD EPYC)."]}}